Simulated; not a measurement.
{"formula": "Y2PdAg6", "space_group": "C2/m", "property": "plasma frequency and Fermi velocity", "method": {"name": "r²SCAN", "program": "The DFT code and BoltzTraP2 26.3.1", "known_error": "In our tests on 28 metals, its plasma frequencies missed the measured ones by 13% in the median and were mostly too high, most of all in the magnets Fe and FeSn, at 1.7 and 2.6 times the measured."}, "notes": ["BoltzTraP2 interpolated the bands from 2503 irreducible k-points. The sums over the Fermi surface are at 300 K, without spin–orbit coupling. The plasma frequency is Drude's, unscreened. All electrons are taken to have one mean free path λ, which isn't calculated. Correlations that make electrons heavier are left out."], "values": {"plasma_frequency_eV": 4.43, "rms_fermi_velocity_1e5_m_per_s": 6.29, "resistivity_times_mean_free_path_1e-16_ohm_m2": 16.6, "lowest_plasma_frequency_eV": 4.1, "highest_plasma_frequency_eV": 4.64, "resistivity_times_mean_free_path_along_best_axis_1e-16_ohm_m2": 15.8, "resistivity_times_mean_free_path_along_worst_axis_1e-16_ohm_m2": 18.3}, "structure": {"cell": {"a": 13.581, "b": 3.99, "c": 6.966, "beta": 112.17}, "sites": [["Y", "4i", 0.4413, 0, 0.6889], ["Pd", "2a", 0, 0, 0], ["Ag", "4i", 0.1109, 0, 0.6738], ["Ag", "4i", 0.2307, 0, 0.3226], ["Ag", "4i", 0.3293, 0, 0.0015]], "relaxed_in": "r²SCAN", "starting_structure": "a calculated one from the Alexandria database"}, "ground_state": {"method": "r²SCAN", "program": "dft", "energy_above_hull_meV_per_atom": 68, "magnetic_order": "none"}, "notes_on_the_results": {"notes": ["The plasma frequency is 4.64 eV at 2° from [10−1], 4.53 along b and 4.10 at 24° from the normal to the ab plane, with a root mean square of 4.43. On their own k-mesh, these sums have 0.37 states per eV and atom at the Fermi level.", "The resistivity times λ is 15.8 × 10⁻¹⁶ Ω m² at 17° from a, 16.1 along b and 18.3 at 17° from the normal to the ab plane, with a harmonic mean of 16.6."]}, "run_times": {"this_property": ["r²SCAN single point with band energies, 9 runs (9 atoms, 288 k-points): from 12 s (bands at 348 k-points) to 37 s (bands at 121 k-points) on 16 vCPUs, summing to 2.9 min.", "BoltzTraP2, band interpolation and Boltzmann transport, 4 runs (9 atoms, 5 bands): from 7 s (121 irreducible k-points) to 32 s (2,503 irreducible k-points) on 4 vCPUs (Intel Xeon), summing to 57 s.", "Together these used 50 vCPU-minutes."]}}